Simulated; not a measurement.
{"formula": "NiPt", "space_group": "Pmc2_1", "property": "magnetocrystalline anisotropy and orbital moments", "method": {"name": "r²SCAN with spin–orbit coupling, in the projected form, by second variation, summed by tetrahedra, without the spins' canting", "program": "dft", "known_error": "On 20 ferromagnetic metals in our tests, given their measured structures and orders, it had the measured easy direction for 16 and the anisotropy constant within a factor of two for 10, but another order can reverse its sign. r²SCAN has no unique form for spins that can tilt. On 60 random magnets with small cells, in the DFT code but with smearing, older PAW data and coarser k-meshes, the spin–orbit part in its multicollinear form, which we trust less, differed from the projected form's by a median of 21%, and had the other sign for 6."}, "notes": ["With so heavy an element, second variation can be a third off a self-consistent result.", "The anisotropy is for 0 K, and includes the dipolar energy. We haven't tested the orbital moments against measurements.", "An element's sites are numbered as they come in the structure.", "The remaining notes are on the crystal's structure and ground state.", "r²SCAN can give a metal moments that are too large, or that the real one lacks, and can choose the wrong order."], "caution": "Some of these results are doubtful; see the notes after them.", "values": {"anisotropy_constant_MJ_per_m3": 0.14, "anisotropy_energy_meV_per_magnetic_atom": 0.023, "easy_axis": "c", "hard_axis": "a", "direction_is_clear_of_the_k_point_error": false, "spin_magnetisation_T": 0.56, "orbital_moments_μB": {"spins along c": {"Ni1": 0.026, "Ni2": 0.035, "Ni3": 0.035, "Pt1": 0.091, "Pt2": 0.091, "Pt3": 0.084}, "spins along b": {"Ni1": 0.029, "Ni2": 0.02, "Ni3": 0.036, "Pt1": 0.077, "Pt2": 0.115, "Pt3": 0.079}}}, "measured": ["Measured on Ni0.5Pt0.5 (alloy, Fm-3m): saturation moment per atom 0.22 μB (average moment per atom)."], "structure": {"cell": {"a": 3.774, "b": 7.939, "c": 5.287}, "sites": [["Ni", "2a", 0, 0.0064, 0], ["Ni", "2a", 0, 0.3253, 0.0188], ["Ni", "2b", 0.5, 0.1617, 0.7645], ["Pt", "2a", 0, 0.3185, 0.5274], ["Pt", "2b", 0.5, 0.1535, 0.2519], ["Pt", "2b", 0.5, 0.4924, 0.7814]], "relaxed_in": "r²SCAN", "starting_structure": "a calculated one from the Alexandria database"}, "ground_state": {"method": "r²SCAN", "program": "dft", "energy_above_hull_meV_per_atom": 39, "magnetic_order": "ferromagnetic"}, "notes_on_the_results": {"notes": ["Spin–orbit coupling is added to the collinear state by second variation. In r²SCAN the spin moments within atomic spheres are Ni1 0.95, Ni2 1.01, Ni3 1.07, Pt1 0.35, Pt2 0.35, Pt3 0.32 μB. The magnetic atoms are taken to be those of Ni1, Ni2 and Ni3.", "The easiest direction comes out as c. Spins along b cost 0.0233 meV per magnetic atom more, and along a, the hardest, 0.1680. The barrier between the first two is K = 0.142 MJ/m³, to within about 0.215 from the k-points and how they are summed. K is too near its error, so which direction is easier isn't settled.", "In meV per magnetic atom, the energy along b less that along c is made of +0.079 from spin–orbit coupling in second variation with smearing, −0.056 from removing the smearing and +0.000 from the dipolar fields between the atoms (without a sample's shape). Half the change in each element's spin–orbit energy is Ni −0.052, Pt +0.126. That splits what two elements cause together equally between them, and would add up to the first part if second order were exact. The shares leave out what removing the smearing adds, so they are at best a rough guide to which element causes the anisotropy.", "Orbital moments are means over a site's atoms, projected on orthogonalised (Löwdin) atomic orbitals, in second variation, and positive where parallel to the atom's spin.", "The anisotropy field 2|K|/M would be 0.63 T and the hardness 0.75, but no field, magnetic hardness or energy product is given as a value, since K's sign isn't settled.", "The dipolar part is summed over the spin density of the run without spin–orbit coupling. It leaves out each atom's field on itself, taking an atom to be all the points that lie nearest to it.", "In its projected form, r²SCAN sees the spin density only along the direction that is being tested, so a tilt of the spins away from that direction has no exchange field. Symmetry lets the spins cant when they lie along some of these directions. The projected form leaves out the energy of that canting, which can exceed the whole anisotropy, and reverse its sign.", "The finest k-mesh has 6,912 points. The directions' energies are summed on it by tetrahedra, which have no smearing but converge more slowly with the k-mesh. The density, the spin and orbital moments and the elements' shares have a Gaussian smearing of 0.1 eV. The PAW data and the cutoff, of 627 eV, are the defaults of the DFT code.", "The remaining notes are on the crystal's structure and ground state.", "The crystal lies 39 meV per atom above another structure of this formula, one from the Materials Project in space group P4/mmm."]}, "run_times": {"this_property": ["r²SCAN single point (12 atoms, 256 k-points, spin-polarised): 75 s on 8 vCPUs (Intel Xeon).", "NumPy and SciPy, dipolar sum over the spin density: 5 s on 8 vCPUs (Intel Xeon).", "r²SCAN single point with force-theorem magnetic anisotropy, continued from the converged state, 2 runs (12 atoms, 256 k-points, spin-polarised): 8.3 min (2,048-point k-mesh for the non-self-consistent bands) and 19 min (6,912-point k-mesh for the non-self-consistent bands) on 8 vCPUs (Intel Xeon).", "Together these used 3.9 vCPU-hours."]}}